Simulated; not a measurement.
{"material": "HfSSe on PtTeS", "family": "stacked monolayers of transition-metal dichalcogenides", "design": {"first": "PtTeS", "second": "HfSSe"}, "what": "The band offsets of one monolayer on another. The barrier for an electron is the second sheet's conduction edge less the first's, and for a hole the first's valence edge less the second's. Where a sheet's two faces are of different elements, the one named last faces the other sheet. A polar sheet's free structure may be given either way up. No sheet's stability was tested. Structures are Cartesian, in Å.", "method": "Each free sheet is relaxed in r²SCAN+rVV10 within its structure type, after a rough relaxation in PBEsol. Its band edges against the vacuum are HSE06's, with r²SCAN's shift by spin–orbit coupling. A slightly strained common cell, relaxed in r²SCAN+rVV10, adds the dipole that joining makes. It stands for a twisted or incommensurate stack, on which the spacing and binding depend. The sheets' mixing of states and screening of each other are left out, as are excitons, and an alloy is one ordered cell. All is in VASP, without spin polarisation.", "check_against_measurements": {"summary": "Five measured barriers for electrons, all between dichalcogenides of Mo, W or Pt, were missed by 0.07 eV on average, and the difference between two that share a sheet by 0.13 eV, against 0.29 for predicting no change. Three are differences of excitons' energies that neglect their binding, so are probably too small (Baranowski 2017, Catanzaro 2023, Zhao 2024), one is converted from a valence offset (Li 2021, with Goryca 2019's gaps), and the only one from tunnelling spectra was missed by 0.26 eV (Zhang 2025). No polar sheet, no sheet of Zr, Hf or Pd, and no gap or binding energy was checked.", "properties": {"barrier for electrons": {"bar": "missed, with only five measured junctions and four independent changes, where it asks for six of each (their error in a change was 0.13 eV, against 0.29 for predicting none)", "least_change_taken_as_resolved": "0.3 eV"}}, "failed": {"barrier for holes": "an error in a change of 1.12 eV, against a bar of 0.35 and 1.07 for predicting no change, mostly through three doubtful measurements among nine"}}, "caution": "Some of these results are doubtful; see the notes after them.", "first": {"name": "PtTeS", "formula": "PtTeS", "structure_type": "octahedra, like CdI₂", "edges_against_the_facing_vacuum_eV": {"r2SCAN": {"valence": -6.576, "conduction": -5.498}, "HSE06": {"valence": -6.78, "conduction": -5.339}, "HSE06_with_spin_orbit_shift": {"valence": -6.597, "conduction": -5.367}}, "edges_in_this_cell's_zone": ["Γ", "K"], "gap_eV": 1.23, "least_direct_gap_eV": 1.786, "vacuum_rise_from_far_to_facing_side_eV": 1.621, "before_relaxing": {"symbols": ["S", "Pt", "Te"], "cell": [[3.4463, 0.0, 0.0], [-1.72315, 2.984583, 0.0], [0.0, 0.0, 17.243592]], "positions": [[-0.0, 1.989722, 7.0], [0.0, 0.0, 8.359818], [1.72315, 0.994861, 10.243592]]}, "relaxed": {"symbols": ["S", "Pt", "Te"], "cell": [[3.755893, 0.0, 0.0], [-1.877947, 3.252699, 0.0], [0.0, 0.0, 16.6527]], "positions": [[-0.0, 2.168466, 7.0], [-0.0, 0.0, 8.208981], [1.877947, 1.084233, 9.6527]]}}, "second": {"name": "HfSSe", "formula": "HfSeS", "structure_type": "octahedra, like CdI₂", "edges_against_the_facing_vacuum_eV": {"r2SCAN": {"valence": -6.143, "conduction": -4.984}, "HSE06": {"valence": -6.394, "conduction": -4.838}, "HSE06_with_spin_orbit_shift": {"valence": -6.246, "conduction": -4.835}}, "edges_in_this_cell's_zone": ["Γ", "M"], "gap_eV": 1.411, "least_direct_gap_eV": 2.289, "vacuum_rise_from_far_to_facing_side_eV": 0.069, "before_relaxing": {"symbols": ["S", "Hf", "Se"], "cell": [[3.6465, 0.0, 0.0], [-1.82325, 3.157962, 0.0], [0.0, 0.0, 17.129279]], "positions": [[-0.0, 2.105308, 7.0], [0.0, 0.0, 8.438812], [1.82325, 1.052654, 10.129279]]}, "relaxed": {"symbols": ["S", "Hf", "Se"], "cell": [[3.689182, 0.0, 0.0], [-1.844591, 3.194925, 0.0], [0.0, 0.0, 16.992775]], "positions": [[-0.0, 2.12995, 7.0], [-0.0, 0.0, 8.385896], [1.844591, 1.064975, 9.992775]]}}, "alignment": "type II, with electrons in PtTeS and holes in HfSSe, 0.98 eV apart", "barriers_from_first_into_second_eV": {"electron": 0.428, "hole": -0.246}, "stack": {"principal_strains": [[-0.0088, -0.0088], [0.0091, 0.0091]], "spacing_A": 3.328, "rigid_binding_meV_per_A2": 14.61, "rise_of_second_sheet_by_the_dipole_eV": -0.105, "before_relaxing": {"symbols": ["S", "Pt", "Te", "S", "Pt", "Te", "S", "Pt", "Te", "S", "Pt", "Te", "S", "Pt", "Te", "S", "Pt", "Te", "S", "Pt", "Te", "S", "Hf", "Se", "S", "Hf", "Se", "S", "Hf", "Se", "S", "Hf", "Se", "S", "Hf", "Se", "S", "Hf", "Se", "S", "Hf", "Se"], "cell": [[9.849304, 0.0, 0.0], [-4.924651, 8.529747, 0.0], [0.0, 0.0, 22.984475]], "positions": [[4.22113, 0.812357, 9.6527], [6.331696, 1.218535, 8.443719], [4.924652, 2.84325, 7.0], [3.517609, 4.467963, 9.6527], [5.628174, 4.874141, 8.443719], [4.221131, 6.498856, 7.0], [0.703522, 2.030892, 9.6527], [2.814087, 2.437071, 8.443719], [1.407044, 4.061785, 7.0], [2.814088, 8.123569, 9.6527], [0.0, 0.0, 8.443719], [8.442261, 1.624714, 7.0], [1e-06, 5.686498, 9.6527], [2.110566, 6.092676, 8.443719], [0.703523, 7.717391, 7.0], [7.035217, 3.249428, 9.6527], [-0.703521, 3.655606, 8.443719], [-2.110565, 5.28032, 7.0], [-3.517608, 6.905034, 9.6527], [-1.407043, 7.311212, 8.443719], [2.110565, 0.406179, 7.0], [2.420566, 5.45032, 15.984475], [1.717044, 7.481212, 14.598579], [0.310001, 5.856498, 12.9917], [5.234652, 3.013249, 15.984475], [4.531131, 5.044141, 14.598579], [3.124087, 3.419427, 12.9917], [8.048739, 0.576178, 15.984475], [7.345217, 2.607071, 14.598579], [5.938174, 0.982357, 12.9917], [-1.097043, 4.231784, 15.984475], [-1.800564, 6.262676, 14.598579], [6.641696, 4.637963, 12.9917], [1.717044, 1.794714, 15.984475], [1.013522, 3.825606, 14.598579], [-0.393521, 2.200892, 12.9917], [-0.393521, 7.88739, 15.984475], [3.827609, 1.388535, 14.598579], [-2.504086, 8.293569, 12.9917], [5.938174, 6.668855, 15.984475], [0.31, 0.17, 14.598579], [3.827609, 7.075033, 12.9917]]}, "relaxed": {"symbols": ["S", "Pt", "Te", "S", "Pt", "Te", "S", "Pt", "Te", "S", "Pt", "Te", "S", "Pt", "Te", "S", "Pt", "Te", "S", "Pt", "Te", "S", "Hf", "Se", "S", "Hf", "Se", "S", "Hf", "Se", "S", "Hf", "Se", "S", "Hf", "Se", "S", "Hf", "Se", "S", "Hf", "Se"], "cell": [[9.849304, 0.0, 0.0], [-4.924651, 8.529747, 0.0], [0.0, 0.0, 22.988815]], "positions": [[4.218264, 0.814691, 9.698323], [6.33124, 1.218565, 8.470613], [4.92556, 2.843981, 7.0], [3.522471, 4.475079, 9.692006], [5.628894, 4.874365, 8.471968], [4.222456, 6.499534, 7.005572], [0.714325, 2.02916, 9.69315], [2.815123, 2.437092, 8.470772], [1.40785, 4.062178, 7.003999], [2.809761, 8.131767, 9.697451], [0.00013, -0.000738, 8.476688], [8.442411, 1.621843, 7.003501], [-0.004161, 5.684329, 9.679581], [2.111372, 6.094552, 8.470706], [0.701747, 7.717751, 7.002639], [7.035112, 3.241142, 9.696256], [-0.703209, 3.653451, 8.470073], [-2.109973, 5.279944, 7.003839], [-3.522261, 6.900381, 9.700593], [-1.4094, 7.311996, 8.471828], [2.108657, 0.406998, 7.005071], [2.422658, 5.449619, 15.986229], [1.717728, 7.48244, 14.613127], [0.313085, 5.85798, 13.036821], [5.235485, 3.013613, 15.984911], [4.53119, 5.045143, 14.612439], [3.122066, 3.413222, 13.023994], [8.049951, 0.57383, 15.986627], [7.345091, 2.606616, 14.614166], [5.940762, 0.982714, 13.016289], [-1.098091, 4.230709, 15.988226], [-1.802168, 6.262381, 14.612571], [6.640621, 4.642827, 13.019313], [1.714877, 1.794222, 15.986388], [1.014005, 3.825125, 14.613285], [-0.399377, 2.201695, 13.024535], [-0.394185, 7.889062, 15.985483], [3.827639, 1.387876, 14.613671], [-2.503718, 8.295101, 13.015848], [5.937971, 6.671418, 15.988815], [0.310604, 0.169558, 14.610091], [3.830496, 7.071736, 13.017625]]}}, "notes_on_the_results": {"warnings": ["One barrier is too near zero for this method to settle the type of alignment."]}, "run_times": ["r²SCAN+rVV10 relaxation of a free sheet in VASP, on 8×8 k-points (3 atoms): 341 s on 16 vCPUs (Intel Xeon).", "r²SCAN and HSE06 bands of a free sheet in VASP, on 12×12 k-points, 2 runs (3 atoms): 122 to 145 s each on 16 vCPUs (AMD EPYC, Intel Xeon).", "r²SCAN bands of a free sheet with spin–orbit coupling in VASP, on 24×24 k-points, 2 runs (3 atoms): 206 to 318 s each on 16 vCPUs (Intel Xeon).", "r²SCAN+rVV10 relaxation of a free sheet in VASP, on 9×9 k-points (3 atoms): 1,118 s on 16 vCPUs (AMD EPYC).", "r²SCAN+rVV10 search for the stack's spacing in VASP, on 3×3 k-points (42 atoms): 783 s on 16 vCPUs (AMD EPYC).", "r²SCAN+rVV10 relaxation of the stack in VASP, on 3×3 k-points (42 atoms): 1,769 s on 16 vCPUs (AMD EPYC).", "r²SCAN+rVV10 energy and dipole of the stack in VASP, on 3×3 k-points (42 atoms): 723 s on 16 vCPUs (Intel Xeon).", "r²SCAN+rVV10 energy and dipole of the stack's lower sheet in VASP, on 3×3 k-points (21 atoms): 204 s on 16 vCPUs (AMD EPYC).", "r²SCAN+rVV10 energy and dipole of the stack's upper sheet in VASP, on 3×3 k-points (21 atoms): 601 s on 16 vCPUs (AMD EPYC)."]}